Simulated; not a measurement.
{"material": "amorphous Zr₈₀Hf₂₀ oxide", "family": "amorphous high-κ oxides", "design": {"base": "Zr", "second": "Hf", "second_percent": 20, "third": null, "third_percent": 0, "fourth": null, "fourth_percent": 0, "nitrogen": 0}, "nominal_atomic_percent": {"Hf": 6.67, "O": 66.67, "Zr": 26.67}, "method": "One cell of this glass, which learned potentials quenched from the melt and DFT then relaxed. One cell's values scatter about the glass's. Springs kept the hot anions from pairing. So fast a quench leaves more disorder than a real glass has, and the composition may really crystallise or unmix. VASP then calculated the cells in r²SCAN+rVV10 at one k-point, without spin. A cell counts as relaxed if no force is over 0.15 eV/Å. A learned potential proposes how the ions follow a strain or a field, and directions in which it slides are pinned. That can leave one cell's modulus a fifth too high. The moduli are Voigt's averages, an upper bound. Neighbours are counted within 1.32 times the cation's usual distance to its three nearest anions, and their means are over the cations. The mean bond length averages each kind of bond's median. The formation energy is from the elements' crystals and molecules, whose runs had their own cutoff and k-meshes, with no correction. The electrons' responses are plain r²SCAN's. The spectrum is of independent electrons on a finer mesh, with the empty bands raised by HSE06's shift. Tauc's line is fitted where α is 30,000 to 200,000 per cm, and no gap is given where it ends well below the cells' lowest transitions. The index is at 633 nm, from ε∞ in a finite field, with that spectrum's dispersion.", "check_against_measurements": {"summary": "Against measurements on dense films and bulk glasses of oxides and oxynitrides, this method's mean error, and its root-mean-square error in a change, were: density 1% low and 5% (45 cases); Young's modulus 18% low and 21% (29 cases); index 1% high and 3% (34 cases); dielectric constant κ 3% low and 37% (76 cases); Tauc gap 13% low and 23% (31 cases, and 1 with no value). Over amorphous materials of all sorts, they were 1% high and 2% for 50 bond lengths, and 1% high and 13% for 53 coordination numbers. No formation energy or thermal conductivity was compared.", "properties": {"density": {"bar": "met", "least_change_taken_as_resolved": "12%"}, "Young's modulus": {"bar": "missed, with an error in a change of 21% (23% among films), against a bar of 11% and 64% for predicting no change", "least_change_taken_as_resolved": "26%"}, "refractive index": {"bar": "missed, with an error in a change of 4.1% among films, against a bar of 3.5% and 19% for predicting no change", "least_change_taken_as_resolved": "7%"}, "dielectric constant κ": {"bar": "missed, with an error in a change of 37% (45% among films), against a bar of 15% and 90% for predicting no change", "least_change_taken_as_resolved": "57%"}, "Tauc gap": {"bar": "missed, with an error in a change of 23%, against a bar of 9% and 39% for predicting no change", "least_change_taken_as_resolved": "26%"}, "mean bond length": {"bar": "missed, with an error in a change of 2.7% among films, against a bar of 2% and 22% for predicting no change", "least_change_taken_as_resolved": "4%"}, "mean coordination number": {"bar": "missed, with an error in a change of 13% (15% among films), against a bar of 10% and 69% for predicting no change", "least_change_taken_as_resolved": "17%"}}}, "known_limit": "In the comparison with measurements, five of nine films with much La or Zr had a calculated κ of 1.6 to 1.8 times the measured one, though two of LaLuO₃ had a third too little. So a rise in κ that comes from adding either may not be real.", "atoms_in_the_cell": {"Hf": 7, "O": 68, "Zr": 27}, "density_g_per_cm3": 6.188, "youngs_modulus_gpa": 137.69, "mean_coordination": 6.353, "mean_bond_length_angstrom": 2.132, "formation_energy_ev_per_atom": -3.656, "static_dielectric_constant": 21.878, "refractive_index": 2.157, "tauc_gap_ev": 5.244, "bulk_modulus_gpa": 104.901, "shear_modulus_gpa": 53.733, "electronic_dielectric_constant": 4.496, "hse06_gap_between_levels_at_gamma_ev": 5.022, "failures": [], "structure_from_the_learned_potential": {"cubic_cell_side_angstrom": 10.874, "positions_angstrom": {"Hf": [[5.087, 10.009, 2.142], [5.406, 1.133, 9.892], [9.508, 4.843, 8.608], [3.049, 1.392, 1.447], [7.159, 8.126, 1.013], [9.518, 7.9, 9.315], [4.276, 6.26, 0.718]], "O": [[5.009, 10.063, 8.776], [4.976, 8.515, 6.341], [8.484, 7.084, 2.089], [10.41, 4.086, 10.268], [7.503, 9.247, 6.598], [8.748, 6.069, 10.374], [7.552, 8.546, 9.846], [2.355, 5.104, 0.291], [3.046, 7.179, 10.11], [1.779, 2.936, 8.372], [1.753, 2.644, 0.195], [4.853, 8.478, 0.568], [2.901, 6.937, 2.055], [0.088, 5.929, 1.58], [8.52, 6.598, 8.067], [10.789, 6.863, 4.252], [4.867, 4.944, 10.048], [7.386, 4.127, 0.407], [1.086, 8.531, 2.544], [10.746, 9.719, 4.414], [5.104, 1.279, 2.499], [1.201, 0.463, 9.641], [6.019, 8.242, 2.798], [2.74, 9.05, 4.756], [10.26, 8.274, 0.527], [10.412, 8.63, 7.305], [10.695, 0.523, 6.715], [5.202, 1.188, 6.108], [7.519, 4.084, 8.45], [1.669, 5.014, 3.705], [7.529, 4.686, 2.907], [7.646, 1.972, 2.84], [5.549, 10.275, 4.271], [2.631, 2.925, 2.685], [6.294, 6.457, 0.532], [9.5, 10.184, 1.977], [8.46, 8.691, 4.314], [3.262, 5.436, 7.991], [6.851, 1.176, 8.485], [0.436, 2.949, 5.442], [6.591, 6.516, 5.336], [2.338, 8.699, 8.139], [6.934, 10.179, 1.23], [1.794, 9.223, 0.102], [6.775, 1.703, 0.314], [1.85, 6.616, 5.966], [3.193, 3.539, 5.714], [0.372, 6.803, 9.507], [10.12, 9.849, 9.405], [3.974, 6.163, 4.57], [9.197, 4.458, 5.431], [5.63, 3.311, 4.019], [9.797, 2.81, 7.976], [9.803, 1.217, 0.041], [5.629, 4.52, 6.48], [0.188, 5.301, 7.364], [10.128, 3.54, 2.084], [3.212, 10.375, 2.464], [5.689, 6.906, 8.306], [4.53, 2.49, 8.623], [4.122, 0.026, 0.193], [2.628, 0.291, 7.29], [1.114, 0.629, 1.876], [4.34, 2.597, 0.278], [7.434, 2.739, 5.767], [2.57, 0.812, 4.849], [4.694, 4.733, 2.056], [8.451, 0.632, 5.218]], "Zr": [[9.956, 8.25, 2.896], [6.392, 8.767, 8.135], [6.129, 3.253, 1.744], [3.515, 9.149, 9.985], [0.841, 10.144, 8.039], [6.379, 1.351, 4.399], [1.095, 4.083, 1.722], [1.733, 6.7, 7.986], [1.55, 10.457, 3.604], [0.183, 2.287, 9.642], [8.298, 0.859, 1.344], [0.266, 5.165, 5.326], [6.172, 2.662, 7.424], [7.21, 4.652, 4.853], [9.388, 9.788, 5.862], [3.695, 4.23, 3.889], [3.894, 10.354, 5.94], [6.792, 5.588, 9.586], [8.934, 5.052, 1.38], [9.492, 2.261, 6.068], [2.12, 7.223, 3.95], [6.538, 8.404, 4.763], [1.298, 7.214, 0.576], [0.071, 10.305, 0.402], [2.065, 2.172, 6.439], [3.21, 3.753, 9.748], [4.616, 6.17, 6.561]]}}, "structure_relaxed_by_dft": {"cubic_cell_side_angstrom": 10.881, "positions_angstrom": {"Hf": [[5.087, 10.025, 2.142], [5.416, 1.133, 9.901], [9.505, 4.844, 8.61], [3.042, 1.4, 1.441], [7.177, 8.155, 1.017], [9.533, 7.902, 9.319], [4.282, 6.275, 0.728]], "O": [[5.035, 10.069, 8.814], [4.976, 8.527, 6.351], [8.488, 7.074, 2.073], [10.414, 4.089, 10.278], [7.512, 9.253, 6.606], [8.756, 6.051, 10.355], [7.559, 8.528, 9.839], [2.35, 5.112, 0.294], [3.06, 7.185, 10.118], [1.784, 2.934, 8.379], [1.75, 2.644, 0.196], [4.842, 8.493, 0.588], [2.899, 6.945, 2.059], [0.082, 5.941, 1.602], [8.561, 6.604, 8.051], [10.811, 6.87, 4.277], [4.87, 4.953, 10.073], [7.371, 4.145, 0.409], [1.082, 8.539, 2.538], [10.743, 9.724, 4.403], [5.108, 1.286, 2.494], [1.199, 0.459, 9.652], [6.047, 8.268, 2.791], [2.739, 9.054, 4.749], [10.262, 8.266, 0.515], [10.44, 8.635, 7.308], [10.698, 0.52, 6.721], [5.194, 1.196, 6.108], [7.504, 4.094, 8.451], [1.673, 5.015, 3.709], [7.558, 4.67, 2.916], [7.654, 1.955, 2.845], [5.55, 10.285, 4.268], [2.638, 2.928, 2.686], [6.295, 6.494, 0.527], [9.45, 10.144, 1.952], [8.472, 8.668, 4.324], [3.268, 5.425, 8.015], [6.856, 1.197, 8.49], [0.449, 2.964, 5.469], [6.585, 6.526, 5.323], [2.342, 8.704, 8.158], [6.895, 10.209, 1.17], [1.79, 9.221, 0.108], [6.779, 1.723, 0.317], [1.891, 6.606, 5.986], [3.212, 3.547, 5.719], [0.377, 6.803, 9.525], [10.123, 9.853, 9.407], [3.977, 6.174, 4.559], [9.208, 4.469, 5.462], [5.64, 3.313, 4.015], [9.807, 2.814, 7.983], [9.808, 1.212, 0.04], [5.63, 4.528, 6.467], [0.207, 5.304, 7.388], [10.132, 3.534, 2.085], [3.211, 10.404, 2.462], [5.705, 6.891, 8.288], [4.535, 2.495, 8.638], [4.1, 0.042, 0.186], [2.637, 0.287, 7.295], [1.094, 0.62, 1.87], [4.344, 2.603, 0.284], [7.438, 2.74, 5.77], [2.557, 0.812, 4.852], [4.699, 4.74, 2.054], [8.457, 0.626, 5.223]], "Zr": [[9.963, 8.22, 2.906], [6.392, 8.762, 8.133], [6.123, 3.247, 1.748], [3.516, 9.165, 10.001], [0.845, 10.154, 8.039], [6.392, 1.352, 4.398], [1.091, 4.09, 1.73], [1.738, 6.702, 8.008], [1.542, 10.46, 3.596], [0.181, 2.285, 9.655], [8.299, 0.856, 1.333], [0.28, 5.164, 5.35], [6.162, 2.671, 7.419], [7.225, 4.663, 4.862], [9.392, 9.78, 5.864], [3.704, 4.234, 3.882], [3.896, 10.364, 5.931], [6.785, 5.595, 9.602], [8.934, 5.051, 1.372], [9.5, 2.257, 6.074], [2.125, 7.228, 3.958], [6.542, 8.415, 4.766], [1.296, 7.216, 0.575], [0.062, 10.294, 0.405], [2.083, 2.174, 6.448], [3.212, 3.765, 9.755], [4.599, 6.169, 6.564]]}}, "run_times": ["melt and quench on the learned potential PET-MAD-S 1.6, 6 runs (99 to 102 atoms): 3,690 to 4,218 s each on 4 vCPUs (Intel Xeon).", "r²SCAN+rVV10 relaxation in VASP, 6 runs (99 to 102 atoms): 274 to 794 s each on 16 vCPUs (AMD EPYC, Intel Xeon).", "r²SCAN response to a field in VASP, 4 runs (99 to 102 atoms): 1,577 to 2,587 s each on 16 vCPUs (AMD EPYC, Intel Xeon).", "r²SCAN+rVV10 force constants in VASP, 4 runs (99 to 102 atoms): 480 to 812 s each on 16 vCPUs (AMD EPYC, Intel Xeon).", "r²SCAN+rVV10 elastic constants in VASP, 6 runs (99 to 102 atoms): 748 to 1,606 s each on 16 vCPUs (AMD EPYC, Intel Xeon).", "HSE06 levels in VASP, 4 runs (99 to 102 atoms): 163 to 240 s each on 16 vCPUs (AMD EPYC, Intel Xeon).", "r²SCAN optical spectrum in VASP, 4 runs (99 to 102 atoms): 651 to 999 s each on 16 vCPUs (Intel Xeon)."]}